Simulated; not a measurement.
{"formula": "Cs3Sb2Br9", "space_group": "P-3m1", "property": "electronic permittivity and Born charges", "method": {"name": "HSE06 perturbation theory, with the ions held, on the structure from r²SCAN+rVV10", "program": "dft", "known_error": "In our tests of HSE06 on 19 crystals without moments, the electronic permittivity was typically 2% from the measured one, and at worst 35% too low."}, "notes": ["The indices and the reflectance, at normal incidence, hold well below the gap and above the vibrations, and the polarisability is by Clausius and Mossotti's relation. A single permittivity is a mean over directions, and the single index and the reflectance follow from the mean electronic permittivity. The principal indices are listed lowest first, and the birefringence is their spread.", "Tensors have x along a and y in the plane of a and b, and a Born tensor is that of the atom at its site's listed position, with a row for each direction of the field. An element's sites are numbered in the structure's order.", "The structure's stability wasn't tested in HSE06.", "The values leave out spin–orbit coupling.", "The remaining notes are on the crystal's structure and ground state.", "The gap of a halide in r²SCAN+rVV10 is typically 25 to 35% too narrow, by our tests.", "With spin–orbit coupling a gap in r²SCAN+rVV10 is usually too narrow, so it needn't be nearer the real one than the gap without."], "values": {"electronic_permittivity": 4.17, "refractive_index": 2.04, "principal_refractive_indices": [2.033, 2.047, 2.047], "birefringence": 0.013, "reflectance_below_the_gap": 0.117, "electronic_polarisability_Å3_per_formula_unit": 62.9, "electronic_permittivity_tensor": [[4.19, 0, 0], [0, 4.19, 0], [0, 0, 4.13]], "born_charges_e": [{"site": "Cs1", "mean": 1.3, "tensor": [[1.5, 0, 0], [0, 1.5, 0], [0, 0, 0.9]]}, {"site": "Cs2", "mean": 1.34, "tensor": [[1.24, 0, 0], [0, 1.24, 0], [0, 0, 1.55]]}, {"site": "Sb", "mean": 4.7}, {"site": "Br1", "mean": -1.74, "tensor": [[-0.66, 0, 0], [0, -2.78, -1.95], [0, -1.26, -1.77]]}, {"site": "Br2", "mean": -1.36, "tensor": [[-1.77, 0.69, -0.89], [0.69, -0.97, 0.51], [-1.02, 0.59, -1.35]]}]}, "structure": {"cell": {"a": 7.829, "c": 9.668}, "sites": [["Cs", "1a", 0, 0, 0], ["Cs", "2d", "1/3", "2/3", 0.3305], ["Sb", "2d", "1/3", "2/3", 0.8087], ["Br", "3e", 0.5, 0, 0], ["Br", "6i", 0.1676, 0.8324, 0.6602]], "relaxed_in": "r²SCAN+rVV10", "starting_structure": "a measured one from the Crystallography Open Database"}, "ground_state": {"method": "r²SCAN+rVV10", "program": "dft", "energy_above_hull_meV_per_atom": 0, "magnetic_order": "none"}, "run_times": {"this_property": ["HSE06 single point (14 atoms, 18 k-points): 11 s on 16 vCPUs (AMD EPYC).", "HSE06 DFPT permittivity and Born charges with their ground state (14 atoms, 18 k-points, further k-points of its own for the field's response): 1.7 min on 32 vCPUs (Intel Xeon).", "Together these used 58 vCPU-minutes."]}}